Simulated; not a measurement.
{"formula": "AgSbS2", "space_group": "C2/c", "property": "point defect", "of": {"defect": "S on Sb's site"}, "method": {"name": "r²SCAN supercell at one k-point, searched from several starting structures in PBEsol, corrected for its size, and set against HSE06's band edges", "program": "VASP 6.6.1, with our DFT code for the band edges and the permittivity, and pydefect 0.10.1 for the correction", "known_error": "This sort of defect wasn't checked systematically, but donors' levels deeper than 0.1 eV were 0.4 eV from measured ones on average, and anion vacancies' 0.6 eV; formation energies were 0.5 eV off for Schottky and Frenkel pairs, nearly all in halides, and a like calculation of neutral oxygen vacancies was 0.8 eV off."}, "notes": ["Charges from +1 to −1 were calculated, in a supercell of 80 atoms whose images lie 12.8 Å apart. There, at one mean-value k-point, away from Γ, VASP relaxed ten defect structures with PBEsol, and then, with r²SCAN, the best at each charge that the defect held. A relaxation stops, often at its first step in the second functional, once it is predicted to gain under 4 meV more in the first or 8 meV in the second, and that gain is counted. One that runs out of steps may have up to 50 meV left. The size correction (after Kumagai and Oba) uses a static permittivity of 11 to 21 by axis.", "The remaining notes are on the crystal's structure and ground state.", "r²SCAN puts Cu's and Ag's filled d levels too high, so such a compound's gap is typically 0.6 to 1.1 eV too narrow, and can close."], "caution": "Some of these results are doubtful; see the notes after them.", "structure": {"cell": {"a": 12.796, "b": 4.627, "c": 13.274, "beta": 98.65}, "sites": [["Ag", "4a", 0, 0, 0], ["Ag", "4e", 0, 0.4918, 0.25], ["Sb", "8f", 0.2451, 0.0244, 0.8722], ["S", "8f", 0.1087, 0.3075, 0.4142], ["S", "8f", 0.1439, 0.1522, 0.699]], "relaxed_in": "r²SCAN", "starting_structure": "a measured one from the Crystallography Open Database"}, "values": {"host_band_gap_eV": 2.12, "stable_charges": [1, 0, -1], "transition_levels": [{"charges": "+1/0", "above_valence_band_eV": 0.78, "below_conduction_band_eV": 1.34}, {"charges": "0/-1", "above_valence_band_eV": 0.85, "below_conduction_band_eV": 1.27}], "formation_energy_with_fermi_level_at_valence_band_top_eV": {"+1": 0.3, "0": 1.08, "-1": 1.93}, "formation_energy_with_fermi_level_in_mid_gap_eV": 0.87, "growth_for_these_energies": {"favours_the_defect": "most", "chemical_potentials_from_elements_at_0_K_eV": {"S": 0.0, "Sb": -0.82}, "in_equilibrium_with": ["elemental S", "solid Ag₃SbS₃ from the Materials Project"]}, "opposite_growth": {"chemical_potentials_from_elements_at_0_K_eV": {"S": -0.53, "Sb": 0.0}, "in_equilibrium_with": ["elemental Ag", "elemental Sb"], "adds_to_formation_energy_eV": 1.35}, "unpaired_electrons": {"+1": 0, "0": 1, "-1": 0}, "capture_of_a_carrier": {"charge_before": 0, "captures": "electron", "zero_phonon_line_eV": 1.27, "relaxation_energy_eV": 0.5, "mean_phonon_energy_meV": 20, "huang_rhys_factor": null, "classical_barrier_to_nonradiative_capture_eV": 0.3, "emission_peak_if_radiative_eV": 0.77, "emission_width_at_300_K_eV": 0.39}}, "ground_state": {"method": "r²SCAN", "program": "our DFT code", "energy_above_hull_meV_per_atom": 0, "magnetic_order": "none"}, "notes_on_the_results": {"notes": ["Aligned by the mean electrostatic potential, HSE06's valence-band top lies 0.39 eV below r²SCAN's, and its conduction-band bottom 0.14 eV above r²SCAN's, whose gap is 1.59 eV with the supercell's settings. These values leave out spin–orbit coupling, which narrows the ground state's gap by 0.03 eV. Unless it is said below, a deep level stays put while those edges move, so its depth changes by that edge's shift.", "At a charge of +1, it has 3 S at 2.03 to 2.21 Å, where Sb had 3 S at 2.45 to 2.53 Å, and lies 0.5 Å off the site. At a charge of 0, with one unpaired electron and 52% of the atoms' spin on two S, it has 2 S at 2.05 Å, where Sb had 3 S at 2.45 to 2.53 Å (of which 1 S is now 2.90 Å away), and lies 0.4 Å off the site. At a charge of −1, it has 2 S at 2.06 to 2.12 Å, where Sb had 3 S at 2.45 to 2.53 Å (of which 1 S is now 3.58 Å away), and lies 0.4 Å off the site, and one S atom has moved 1.0 Å away from the defect's site.", "At a charge of 0 the defect can capture an electron from the conduction-band bottom, which frees 1.27 eV. The atoms then move, by 14.3 amu^½ Å in mass-weighted distance, and give 0.50 eV to phonons, so the emission peaks at 0.77 eV. Of that relaxation, 0.11 eV is the correction for the cell's size, mostly for the ions' polarisation beyond it. The motion and its forces are only those within the cell. By the forces that set off that motion, the phonons' mean energy is 20 meV, and so the Huang–Rhys factor is 25. That makes the band 0.23 eV wide at half its height in the cold, and 0.39 eV at 300 K. The two states' parabolas cross 0.30 eV up, which is the classical barrier to capture without light. Any error in HSE06's gap passes into these energies. Stiff modes rule the phonons' mean energy, and far softer ones the atoms' motion, so that Huang–Rhys factor can't be trusted. In our tests in GaN, this method's emission peaks were 0.15 to 0.9 eV too low.", "With the Fermi level less than 0.19 eV below the conduction-band bottom its energy is below zero, so it would form until it had pushed the Fermi level back.", "The charge 0 is stable by only 0.03 eV, which is within this method's error, so it may not be stable at all. Only the nearest neighbours are listed, so longer bonds may be left out.", "The remaining notes are on the crystal's structure and ground state.", "Learned potentials relaxed some other structures of this formula and put them higher, and DFT didn't calculate them, so one may still be lower."]}, "run_times": {"this_property": ["Our DFT code, r²SCAN single point (16 atoms, 30 k-points): 12 s on 4 vCPUs (AMD EPYC).", "Our DFT code, HSE06 single point with band energies (16 atoms, 30 k-points, bands at 4 k-points): 2.3 min on 16 vCPUs (AMD EPYC).", "Our DFT code, r²SCAN single point with band energies (16 atoms, 60 k-points, bands at 4 k-points): 20 s on 4 vCPUs (AMD EPYC).", "Our DFT code, r²SCAN DFPT Γ-point phonons, permittivity and Born charges with their ground state (16 atoms, 40 k-points, further k-points of its own for the field's response): 3.3 min on 16 vCPUs (AMD EPYC).", "pydefect, finite-size charge corrections, 18 runs: 2 to 4 s each on 4 vCPUs, summing to 49 s.", "Its runs, timed or not, include those on the perfect crystal, and any on an element, but not those behind its hull of competing phases."]}}